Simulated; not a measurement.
{"formula": "In2PaNbO8", "space_group": "Cmmm", "property": "spin–orbit splittings at the band edges", "method": {"name": "r²SCAN with spin–orbit coupling", "program": "dft", "known_error": "In our tests on 11 semiconductors with no atom heavier than tellurium, r²SCAN's split-off energies were typically 5% under the measured ones (in Carrier and Wei, arXiv:cond-mat/0403409), while its gaps are usually too narrow, and its spin splittings have had only one test against measurement (Sakano et al., arXiv:1205.3005)."}, "notes": ["The bands, and so the gap, were made self-consistent with spin–orbit coupling, with no atom moved.", "The crystal has an inversion, which with time reversal keeps every level twofold, so no band's spins are split.", "Coordinates of k are in the reciprocal axes of the conventional cell.", "The remaining notes are on the crystal's structure and ground state.", "Few compounds of Pa have been made, so a missing competing phase is likelier than usual.", "Where empty 5f levels set the gap, that in r²SCAN can be far narrower than a hybrid functional's, and we haven't tested it against measurement.", "With spin–orbit coupling a gap in r²SCAN is usually too narrow, so it needn't be nearer the real one than the gap without."], "values": {"r²SCAN_gap_without_the_coupling_eV": 3.16, "r²SCAN_gap_with_the_coupling_eV": 3.05, "valence_top_at": "near k = (0, 0.11, 0)", "conduction_bottom_at": "zone-boundary point k = (0, 1, 0.5)", "valence_spin_splitting_meV": 0, "valence_spin_splitting_coefficient_α_eV_Å": 0, "conduction_spin_splitting_meV": 0, "conduction_spin_splitting_coefficient_α_eV_Å": 0}, "structure": {"cell": {"a": 6.847, "b": 6.957, "c": 6.664}, "sites": [["In", "4k", 0, 0, 0.2606], ["Pa", "2b", 0.5, 0, 0], ["Nb", "2c", 0.5, 0, 0.5], ["O", "4g", 0.1934, 0, 0], ["O", "4h", 0.211, 0, 0.5], ["O", "8n", 0, 0.3139, 0.2702]], "relaxed_in": "r²SCAN", "starting_structure": "a calculated one from the Alexandria database"}, "ground_state": {"method": "r²SCAN", "program": "dft", "energy_above_hull_meV_per_atom": 32, "magnetic_order": "none"}, "notes_on_the_results": {"notes": ["Without the coupling, neither edge is a threefold level that lies clear of the other bands, so no split-off energy is given."]}, "run_times": {"this_property": ["r²SCAN+SOC single point with band energies (12 atoms, 72 k-points, with a search for the band edges over many further k-points): 9 s on 16 vCPUs (AMD EPYC)."]}}